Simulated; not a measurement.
{"formula": "CsSnI3", "space_group": "Pm-3m", "property": "spin–orbit splittings at the band edges", "method": {"name": "r²SCAN with spin–orbit coupling", "program": "dft", "known_error": "In our tests on 11 semiconductors with no atom heavier than tellurium, r²SCAN's split-off energies were typically 5% under the measured ones (in Carrier and Wei, arXiv:cond-mat/0403409), while its gaps are usually too narrow, and its spin splittings have had only one test against measurement (Sakano et al., arXiv:1205.3005)."}, "notes": ["The bands, and so the gap, were made self-consistent with spin–orbit coupling, with no atom moved.", "The crystal has an inversion, which with time reversal keeps every level twofold, so no band's spins are split.", "The remaining notes are on the crystal's structure and ground state.", "A real form can lie above another if it is made at high pressure or temperature. DFT can also misrank two forms, as r²SCAN puts rutile above anatase, and hcp Co above bcc.", "The ground state's two gaps alone don't show whether spin–orbit coupling has inverted the bands.", "With spin–orbit coupling a gap in r²SCAN+rVV10 is usually too narrow, unless the bands are inverted, so it needn't be nearer the real one than the gap without."], "caution": "Some of these results are doubtful; see the notes after them.", "structure": {"cell": {"a": 6.154}, "sites": [["Cs", "1a", 0, 0, 0], ["Sn", "1b", 0.5, 0.5, 0.5], ["I", "3c", 0, 0.5, 0.5]], "relaxed_in": "r²SCAN+rVV10", "starting_structure": "a measured one from the Crystallography Open Database"}, "values": {"r²SCAN_gap_without_the_coupling_eV": 0.29, "r²SCAN_gap_with_the_coupling_eV": 0.09, "valence_top_at": "R", "conduction_bottom_at": "R", "valence_spin_splitting_meV": 0, "valence_spin_splitting_coefficient_α_eV_Å": 0, "conduction_spin_splitting_meV": 0, "conduction_spin_splitting_coefficient_α_eV_Å": 0}, "ground_state": {"method": "r²SCAN+rVV10", "program": "dft", "energy_above_hull_meV_per_atom": 27, "magnetic_order": "none"}, "notes_on_the_results": {"notes": ["In so narrow a gap the coupling may have inverted the bands, which this calculation doesn't check.", "Without the coupling, the conduction edge at R is a threefold level. With it, the second pair of levels there lies 387 meV higher than the first, and the third 387 meV higher. The closest fit to one threefold level has a split-off energy of 387 meV. That doesn't count as a value, since the coupling may have carried the level past the other edge.", "Without the coupling, the valence edge isn't a threefold level that lies clear of the other bands, so it gets no split-off energy.", "The remaining notes are on the crystal's structure and ground state.", "The crystal lies 27 meV per atom above another structure of this formula, a measured one (COD 4117956) in space group Pnma.", "In r²SCAN+rVV10, a gap as narrow as this crystal's is often half the real one, or less."]}, "run_times": {"this_property": ["r²SCAN single point, 2 runs (5 atoms): 6 s (54 k-points) and 9 s (256 k-points) on 4 vCPUs (AMD EPYC).", "r²SCAN single point with band energies, 3 runs (5 atoms, 5×5×5 k-mesh): from 5 s (bands at 11 k-points) to 10 s (bands at 36 k-points) on 4 vCPUs (AMD EPYC), summing to 21 s.", "r²SCAN+SOC single point with band energies (5 atoms, 54 k-points, with a search for the band edges over many further k-points): 6 s on 16 vCPUs (Intel Xeon).", "Together these used 4.0 vCPU-minutes."]}}